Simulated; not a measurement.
{"formula": "Ba2VO4", "space_group": "Pnma", "property": "magnetic ground state among collinear orders", "method": {"name": "r²SCAN+U (U = 1 eV on V)", "program": "dft", "known_error": "On oxides and halides with a U in our tests, it told rightly whether a magnet has a net moment or is an antiferromagnet in 158 of 184, missed measured ordered moments by 0.3 μB on average, and gave an order to 10 of 11 that really have none. Its competing phases and elements may have used one too. Put on one zero, their energies agreed within 0.13 meV per atom in nine of ten, but about one magnetic run in fifty ended in another state."}, "notes": ["The moments are spins alone, and a site's is that within a sphere whose radius is about 0.4 of its atom's shortest bond.", "A U can give moments to a compound with one d electron that really has none, as it does the metal SrVO₃, and VO₂, whose ions really pair."], "caution": "Some of these results are doubtful; see the notes after them.", "structure": {"cell": {"a": 7.691, "b": 5.982, "c": 10.444}, "sites": [["Ba", "4c", 0.0007, 0.25, 0.1958], ["Ba", "4c", 0.152, 0.25, 0.5735], ["V", "4c", 0.2175, 0.25, 0.9209], ["O", "4c", 0.3225, 0.25, 0.0767], ["O", "4c", 0.4867, 0.25, 0.589], ["O", "8d", 0.2033, 0.0031, 0.3539]], "relaxed_in": "r²SCAN+U (U = 1 eV on V)", "starting_structure": "a guess, made by putting other elements into another crystal's structure, and relaxing or resizing it with learned potentials"}, "values": {"magnetic_order": "ferromagnetic", "kind_of_order_is_decided_in_this_method": false, "net_moment_μB_per_formula_unit": 1.0, "magnetisation_T": 0.097, "site_moments_μB": {"V": 0.69}, "list_of_orders": [{"order": "spins opposed in all of the V–V pairs at 4.78 Å, half at 5.25 Å and none at 5.98 Å", "energy_meV_per_magnetic_atom": -0.5}, {"order": "spins opposed in all of the V–V pairs at 4.78 Å, all at 5.25 Å and none at 5.98 Å", "energy_meV_per_magnetic_atom": 0.0}, {"order": "spins opposed in all of the V–V pairs at 4.78 Å, none at 5.25 Å and none at 5.98 Å", "energy_meV_per_magnetic_atom": 0.0}, {"order": "parallel spins", "energy_meV_per_magnetic_atom": 0}]}, "ground_state": {"method": "r²SCAN+U", "program": "dft", "energy_above_hull_meV_per_atom": 6}, "notes_on_the_results": {"notes": ["By their coarse meshes of k-points, the list's energies can be several meV off.", "The lowest orders that were compared lie within 1 meV per magnetic atom of each other, so in this method the crystal would order only below about 10 K, if at all, unless other pairs of spins couple more strongly.", "The crystal lies 6 meV per atom above another structure of this formula, one from the Materials Project in space group P2_1/c.", "The lowest calculated mixture of competing phases rests on the fitted energy of V, with which that metal's compounds are usually off by 0.1 eV for each of its atoms, and seldom by over 0.3. Alloys and other metal-rich compounds of V are left out in r²SCAN+U, and one of them might lower the mixture.", "The magnetic order is undecided, since the lowest states are too close to rank with confidence. One of them has opposed spins and no net moment, and the values are for another.", "No state is clearly lower than this one, of those found from 11 collinear starts. The list's distances and energies, per V, are from rougher runs with fewer k-points, on the structure relaxed from parallel spins. With the full k-points, and relaxed only where that promised a gain, the best other state lies 0.5 meV per V lower. That is so slight that parallel spins are shown by convention. The gap depends on the order: in r²SCAN+U and on the same k-points, another state, with opposed spins and no net moment, has a gap that is 0.12 eV wider. The list leaves out further states, from +0.1 up.", "The electrons with a U may settle in several states, and this is the lowest that a search found in this cell."]}}